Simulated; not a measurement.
{"formula": "Zr3RhN", "space_group": "Cmcm", "property": "plasma frequency and Fermi velocity", "method": {"name": "r²SCAN", "program": "The DFT code and BoltzTraP2 26.3.1", "known_error": "In our tests on 28 metals, its plasma frequencies missed the measured ones by 13% in the median and were mostly too high, most of all in the magnets Fe and FeSn, at 1.7 and 2.6 times the measured."}, "notes": ["BoltzTraP2 interpolated the bands from 551 irreducible k-points. The sums over the Fermi surface are at 300 K, without spin–orbit coupling. The plasma frequency is Drude's, unscreened. All electrons are taken to have one mean free path λ, which isn't calculated. Correlations that make electrons heavier are left out."], "values": {"plasma_frequency_eV": 3.11, "rms_fermi_velocity_1e5_m_per_s": 3.47, "resistivity_times_mean_free_path_1e-16_ohm_m2": 18.8, "lowest_plasma_frequency_eV": 2.79, "highest_plasma_frequency_eV": 3.57, "resistivity_times_mean_free_path_along_best_axis_1e-16_ohm_m2": 14.3, "resistivity_times_mean_free_path_along_worst_axis_1e-16_ohm_m2": 24.9}, "structure": {"cell": {"a": 3.284, "b": 11.532, "c": 8.9}, "sites": [["Zr", "4c", 0, 0.0582, 0.25], ["Zr", "8f", 0, 0.371, 0.0596], ["Rh", "4c", 0, 0.7477, 0.25], ["N", "4a", 0, 0, 0]], "relaxed_in": "r²SCAN", "starting_structure": "a calculated one from the Alexandria database"}, "ground_state": {"method": "r²SCAN", "program": "dft", "energy_above_hull_meV_per_atom": 0, "magnetic_order": "none"}, "notes_on_the_results": {"notes": ["The plasma frequency is 3.57 eV along a, 2.91 along c and 2.79 along b, with a root mean square of 3.11. On their own k-mesh, these sums have 0.52 states per eV and atom at the Fermi level.", "The resistivity times λ is 14.3 × 10⁻¹⁶ Ω m² along a, 20.1 along c and 24.9 along b, with a harmonic mean of 18.8."]}, "run_times": {"this_property": ["r²SCAN single point with band energies, 5 runs (10 atoms, 288 k-points): from 10 s (bands at 88 k-points) to 18 s (bands at 320 k-points) on 16 vCPUs (AMD EPYC), summing to 71 s.", "BoltzTraP2, band interpolation and Boltzmann transport, 3 runs (10 atoms, 6 bands): from 3 s (88 irreducible k-points) to 5 s (238 irreducible k-points) on 4 vCPUs (Intel Xeon), summing to 11 s.", "Together these used 20 vCPU-minutes."]}}